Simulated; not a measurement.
{"formula": "AlTi4N3", "space_group": "P6_3/mmc", "property": "Raman spectrum", "method": {"name": "harmonic modes at Γ, from force constants by perturbation theory in r²SCAN", "program": "The DFT code, with our own scripts for the modes and their symmetries", "known_error": "In our tests on 8 metals, half of 23 measured Raman lines were met within 2.1%, but three were 13 to 15% off."}, "notes": ["The lines' areas aren't calculated.", "The k-points can move a metal's low modes far: in our tests a denser mesh raised one by half in one metal, and made a large imaginary one real in another."], "caution": "Some of these results are doubtful; see the notes after them.", "values": {"lines_allowed_by_symmetry": 10, "strongest_line_cm-1": null, "strongest_line_percent_of_area": null, "strongest_line_efficiency_1e-9_per_cm_per_sr": null, "total_efficiency_1e-9_per_cm_per_sr": null, "lines": [{"frequency_cm-1": 99, "symmetry": "E2g", "kinetic_energy_and_motion": "Ti 63%, Al 29%"}, {"frequency_cm-1": 143, "symmetry": "E1g", "kinetic_energy_and_motion": "Ti 88%"}, {"frequency_cm-1": 187, "symmetry": "E2g", "kinetic_energy_and_motion": "Al 61%, Ti 35%"}, {"frequency_cm-1": 228, "symmetry": "A1g", "kinetic_energy_and_motion": "Ti 88%"}, {"frequency_cm-1": 233, "symmetry": "E1g", "kinetic_energy_and_motion": "Ti 100%"}, {"frequency_cm-1": 233, "symmetry": "E2g", "kinetic_energy_and_motion": "Ti 90%"}, {"frequency_cm-1": 405, "symmetry": "A1g", "kinetic_energy_and_motion": "Ti 100%"}, {"frequency_cm-1": 572, "symmetry": "A1g", "kinetic_energy_and_motion": "N 88%; stretches Ti–N"}, {"frequency_cm-1": 591, "symmetry": "E1g", "kinetic_energy_and_motion": "N 88%; stretches Ti–N"}, {"frequency_cm-1": 592, "symmetry": "E2g", "kinetic_energy_and_motion": "N 88%; stretches Ti–N"}], "optical_modes_by_where_symmetry_allows_them": {"Raman": "3A1g + 3E1g + 4E2g", "infrared": "4A2u + 4E1u", "neither Raman nor infrared": "4B1g + 4B2u + 4E2u"}}, "structure": {"cell": {"a": 2.98, "c": 23.405}, "sites": [["Al", "2c", "1/3", "2/3", 0.25], ["Ti", "4e", 0, 0, 0.1544], ["Ti", "4f", "1/3", "2/3", 0.0539], ["N", "2a", 0, 0, 0], ["N", "4f", "1/3", "2/3", 0.6052]], "relaxed_in": "r²SCAN", "starting_structure": "a measured one from the Crystallography Open Database"}, "ground_state": {"method": "r²SCAN", "program": "dft", "energy_above_hull_meV_per_atom": 0, "magnetic_order": "none"}, "notes_on_the_results": {"notes": ["In r²SCAN the crystal has no gap, so any laser would be in resonance.", "A separate calculation of its harmonic spectrum, by frozen waves, found no imaginary mode at its own wavevectors.", "The remaining notes are on the crystal's structure and ground state.", "The ground state's bands, in r²SCAN, touch or overlap only slightly, and that functional can close a real gap."]}, "run_times": {"this_property": ["r²SCAN DFPT Γ-point phonons with their ground state (16 atoms, 867 k-points): 13 min on 16 vCPUs (AMD EPYC)."]}}